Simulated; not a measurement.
{"formula": "MgTe", "space_group": "R3m", "property": "Pockels effect", "method": {"name": "r²SCAN perturbation theory for χ⁽²⁾, the Raman tensors and the Born charges, and r²SCAN+rVV10 finite displacements for the vibrations at Γ, in a clamped cell at 0 K and at low optical frequency", "program": "The DFT code, with our own scripts for combining those by Veithen, Gonze and Ghosez's formula", "known_error": "In our tests on ten bulk crystals with gaps over 1.5 eV in r²SCAN, a main entry was typically 16% from the measured one and 0.6 to 1.3 times it, but three or four times off against films of AlN and GaN, and other entries were rougher."}, "notes": ["r is in Voigt's notation, with x along a and z along c. Symmetry gives the entries that aren't listed, and all change sign in the inverted crystal.", "Each largest value is over all polarisations of the light and directions of the field. The field's sense, which isn't given, is the one that makes r positive, and its parts' signs follow that.", "A field E changes the refractive index n by −n³rE/2.", "The values leave out spin–orbit coupling.", "The remaining notes are on the crystal's structure and ground state.", "The gap in r²SCAN+rVV10 is typically 20 to 30% too narrow, by our tests.", "With spin–orbit coupling a gap in r²SCAN+rVV10 is usually too narrow, so it needn't be nearer the real one than the gap without."], "values": {"largest_r_pm_per_V": 0.93, "largest_n3r_pm_per_V": 10.4, "largest_n3r_over_the_permittivity_along_the_field_pm_per_V": 1.41, "of_the_largest_r": {"light_polarised": "along c", "field": "along c", "electrons_part_pm_per_V": 1.65, "ions_part_pm_per_V": -0.71, "clamped_permittivity_along_the_field": 7.39, "vibrations_that_give_most": [{"frequency_cm-1": 239, "part_pm_per_V": -0.71, "kinetic_energy": "84% on Mg and 16% on Te"}]}, "r_pm_per_V": {"r33": -0.93, "r51": 0.63, "r13": 0.61, "r22": -0.36}, "electrons_parts_pm_per_V": {"r33": -1.65, "r51": 0.85, "r13": 0.86, "r22": -0.47}, "ions_parts_pm_per_V": {"r33": 0.71, "r51": -0.22, "r13": -0.25, "r22": 0.11}, "refractive_indices_for_light_polarised": {"across c": 2.224, "along c": 2.236}}, "structure": {"cell": {"a": 4.559, "c": 33.413}, "sites": [["Mg", "3a", 0, 0, 0], ["Mg", "3a", 0, 0, 0.222], ["Mg", "3a", 0, 0, 0.4444], ["Te", "3a", 0, 0, 0.0835], ["Te", "3a", 0, 0, 0.3056], ["Te", "3a", 0, 0, 0.528]], "relaxed_in": "r²SCAN+rVV10", "starting_structure": "a calculated one from the Alexandria database"}, "ground_state": {"method": "r²SCAN+rVV10", "program": "dft", "energy_above_hull_meV_per_atom": 0, "magnetic_order": "none"}, "notes_on_the_results": {"notes": ["The electrons' response keeps r²SCAN's own gap, which is about 3.2 eV on its k-mesh, though a mesh can miss the band edges. The cell is clamped, as above its acoustic resonances, so the part that a piezoelectric strain adds is left out.", "The product n³r is largest for about the same light and field as r.", "The ratio of n³r to the clamped permittivity along the field is largest for about the same light and field as r."]}, "run_times": {"this_property": ["r²SCAN DFPT Raman tensors and χ⁽²⁾ with their ground state (6 atoms, 16 k-points, 256-point k-mesh for the density and further k-points of its own for the field's response): 87 s on 16 vCPUs (AMD EPYC).", "r²SCAN+rVV10 finite-difference Γ-point phonons with their ground state (6 atoms, 50 k-points): 19 s on 16 vCPUs (AMD EPYC).", "r²SCAN DFPT permittivity and Born charges with their ground state (6 atoms, 50 k-points, further k-points of its own for the field's response): 83 s on 4 vCPUs (Intel Xeon).", "Together these used 34 vCPU-minutes."]}}